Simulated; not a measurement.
{"series": "H at the O vacancy of amorphous SiO₂ in a stack of orthorhombic Hf₀.₅Zr₀.₅O₂(100) on amorphous SiO₂, by its depth at interface 1, orthorhombic Hf₀.₅Zr₀.₅O₂(100) under amorphous SiO₂", "what_changes": "its depth, and with it the local bonds and strain, which differ from site to site", "about": "These values are gathered from the members' own records, and the series may have further members that aren't given here. A pair of members is compared in the methods that have both. The methods disagree on it if two put it in opposite orders, each by more than any stated margin, and it's otherwise too close to tell if one is within that margin. Signs are counted likewise. A percentage is null where the mean size is within the margin. Agreement between methods doesn't show that they're right.", "quantities": [{"quantity": "the binding energy against the free atoms or radicals, in eV, with the Fermi level at mid-gap in orthorhombic Hf₀.₅Zr₀.₅O₂", "methods_and_checks": ["Plane-wave PAW DFT, with waves that fade out about a cutoff of 510 eV and end at 561, the one k-point (¼, ¼, ¼) and 0.01 eV of Gaussian smearing. The meta-GGA r²SCAN and the screened hybrid HSE06 each relaxed all the atoms, at a fixed lattice. The learned potential PET-MAD proposed the forms. Each defect is in its lowest held charge, and a group such as OH is whole unless a note says otherwise. A layer's band edges are calculated apart, in the same functional on a k-mesh, and lined up by the potential at its inner atoms. They are the bulk material's, and lack a thin layer's confinement, though a monolayer's are those of the lone sheet. A crystal's have r²SCAN's shift from spin–orbit coupling, which nothing else has, and a glass's lie in the tails of its bands. Against 10 measured activation energies of H₂'s reaction with dangling bonds and of the H's loss, with zero-point terms, HSE06 was 0.35 eV off on average (16% of their size). That missed our marks, but beat predicting no change between like cases. The others' mean misses were: HISS 0.36 eV (17%), r²SCAN 0.39 eV (18%). At the Si and Ge of a channel, its barriers counted from H₂ in the gas were on average 0.33 eV too low (21%), and its energies to free an H atom 0.48 eV too high (18%). Some of the measured barriers count from H₂ dissolved in the oxide, which could move that first error by 0.1 eV (6%) either way. Those are all in Si, SiGe, SiC or SiO₂, and no other material's, passivant's or step's energy was checked. r²SCAN's anharmonic X–H stretches were on average 2.6% from 12 measured ones, some of them on free surfaces. That failed our check, as it did no better between like cases than predicting no change. Against 10 measured levels of dangling bonds at Si and SiC under SiO₂, HSE06 was 0.58 eV off on average (28% of the gap). That failed our check, as it did no better between like cases than predicting no change. On Si its +1/0 levels were on average 0.31 eV too low (28%), and its 0/−1 levels 0.13 eV too high (12%). On SiC those of a C adatom over a second-layer C, which may not be the measured centre, were 2.01 eV too high (62%). Against 46 measured levels of main-group defects in bulk crystals, placed in the middle of such stacks' channels, HSE06 gave a value for 43, and was 0.13 eV off on average (7% of the gap). That missed our marks, but beat predicting no change between like cases. Against 24 measured levels of transition metals placed likewise, HSE06 was 0.18 eV off on average (13% of the gap). That passed our check. Against 9 measured levels in insulators, which are less surely assigned, HSE06 gave a value for 7, and was 0.54 eV off on average (8% of the insulator's calculated gap), mostly too low. That missed our marks, but beat predicting no change between like cases. Against 36 measured valence offsets at insulators, HSE06 was 0.73 eV off on average (36% of their size), mostly too low. That missed our marks, but beat predicting no change between like cases. HSE06's isotropic hyperfine couplings were a median of 22% from 9 measured ones. That missed our marks, but beat predicting no change between like cases."], "members": [{"member": "at a depth of -0.3 Å (O233, which was bonded to one Hf, one Si and one Zr)", "note": "At mid-gap HSE06 has the charge +2 when bare, and +3 with the passivant. In HSE06's charge +3 the passivant has left the vacancy's neighbours, and bonds only to O199. That charge's energies and levels are those of the open vacancy with the passivant beside it. With the passivant: In HSE06 these atoms have left their sites in the clean stack, by up to 2.0 Å: in charge −1, H262. The energies and levels of such a charge include that rearrangement. With the passivant: In HSE06's charge +3 the stack has rebonded well beyond the defect, and an atom over 5 Å away has moved by over 1 Å. Its energy and levels include that rearrangement."}, {"member": "at a depth of 0.6 Å (O145, which was bonded to one Hf and one Si)", "note": "At mid-gap HSE06 has the charge +2 when bare, and +3 with the passivant. In HSE06's charge +3 the passivant has left the vacancy's neighbours, and bonds only to O250. That charge's energies and levels are those of the open vacancy with the passivant beside it. In HSE06's charge 0 the passivant is beyond a covalent bond's length from every atom of the stack. Bare: In HSE06 these atoms have left their sites in the clean stack, by up to 2.1 Å: in charge +2, O135. The energies and levels of such a charge include that rearrangement. With the passivant: In HSE06 these atoms have left their sites in the clean stack, by up to 2.1 Å: in charge +3, O135. The energies and levels of such a charge include that rearrangement. With the passivant: In HSE06's charge +3 the stack has rebonded well beyond the defect, and an atom over 5 Å away has moved by over 1 Å. Its energy and levels include that rearrangement. "}, {"member": "at a depth of 1.9 Å (O254, which was bonded to two Si)", "note": "At mid-gap HSE06 has the charge 0 when bare, and +1 with the passivant. In HSE06's charge +3 the passivant has left the vacancy's neighbours, and bonds only to O214. That charge's energies and levels are those of the open vacancy with the passivant beside it. In HSE06's charge +1 the passivant has left the vacancy's neighbours, and bonds only to O135. That charge's energies and levels are those of the open vacancy with the passivant beside it. Bare: In HSE06's charge +2 every held start rebonded, so that the defect left the site at which it was made, or spread into the glass. A level to a charge that stayed includes that rearrangement, which needn't be undone when the carrier returns. Bare: In r²SCAN charge +2 lies 0.37 eV lower, by its relaxation alone, once the defect has moved to a site nearby, which isn't counted here. Bare: In charge +2 the atoms ended in different forms in HSE06 and r²SCAN, so part of their difference is one of structure. With the passivant: In r²SCAN charge +3 lies 0.47 eV lower, by its relaxation alone, once the defect has moved to a site nearby, which isn't counted here.", "HSE06": 3.48, "HISS": 3.74, "r²SCAN": 3.29}, {"member": "at a depth of 5.7 Å (O149, which was bonded to two Si)", "note": "At mid-gap HSE06 has the charge +2 when bare, and +1 with the passivant. In HSE06's charge +3 the passivant has left the vacancy's neighbours, and bonds only to O224. That charge's energies and levels are those of the open vacancy with the passivant beside it. In HSE06's charge +2 the passivant has left the vacancy's neighbours, and bonds only to O237. That charge's energies and levels are those of the open vacancy with the passivant beside it. Bare: In HSE06 these atoms have left their sites in the clean stack, by up to 2.1 Å: in charge +2 and +1, O196. The energies and levels of such a charge include that rearrangement. Bare: In HSE06's charge +2 and +1 the stack has rebonded well beyond the defect, and an atom over 5 Å away has moved by over 1 Å. Its energy and levels include that rearrangement. With the passivant: In HSE06 these atoms have left their sites in the clean stack, by up to 1.9 Å: in charge +3, O196 and O237. The energies and levels of such a charge include that rearrangement. With the passivant: In HSE06's charge +3 the stack has rebonded well beyond the defect, and an atom over 5 Å away has moved by over 1 Å. Its energy and levels include that rearrangement.", "HSE06": 2.79, "HISS": 2.7, "r²SCAN": 3.09}]}, {"quantity": "the energy that passivation takes up, in eV, with atoms exchanged with their elements and the Fermi level at mid-gap in orthorhombic Hf₀.₅Zr₀.₅O₂", "methods_and_checks": ["Plane-wave PAW DFT, with waves that fade out about a cutoff of 510 eV and end at 561, the one k-point (¼, ¼, ¼) and 0.01 eV of Gaussian smearing. The meta-GGA r²SCAN and the screened hybrid HSE06 each relaxed all the atoms, at a fixed lattice. The learned potential PET-MAD proposed the forms. Each defect is in its lowest held charge, and a group such as OH is whole unless a note says otherwise. A layer's band edges are calculated apart, in the same functional on a k-mesh, and lined up by the potential at its inner atoms. They are the bulk material's, and lack a thin layer's confinement, though a monolayer's are those of the lone sheet. A crystal's have r²SCAN's shift from spin–orbit coupling, which nothing else has, and a glass's lie in the tails of its bands. Against 10 measured activation energies of H₂'s reaction with dangling bonds and of the H's loss, with zero-point terms, HSE06 was 0.35 eV off on average (16% of their size). That missed our marks, but beat predicting no change between like cases. The others' mean misses were: HISS 0.36 eV (17%), r²SCAN 0.39 eV (18%). At the Si and Ge of a channel, its barriers counted from H₂ in the gas were on average 0.33 eV too low (21%), and its energies to free an H atom 0.48 eV too high (18%). Some of the measured barriers count from H₂ dissolved in the oxide, which could move that first error by 0.1 eV (6%) either way. Those are all in Si, SiGe, SiC or SiO₂, and no other material's, passivant's or step's energy was checked. r²SCAN's anharmonic X–H stretches were on average 2.6% from 12 measured ones, some of them on free surfaces. That failed our check, as it did no better between like cases than predicting no change. Against 10 measured levels of dangling bonds at Si and SiC under SiO₂, HSE06 was 0.58 eV off on average (28% of the gap). That failed our check, as it did no better between like cases than predicting no change. On Si its +1/0 levels were on average 0.31 eV too low (28%), and its 0/−1 levels 0.13 eV too high (12%). On SiC those of a C adatom over a second-layer C, which may not be the measured centre, were 2.01 eV too high (62%). Against 46 measured levels of main-group defects in bulk crystals, placed in the middle of such stacks' channels, HSE06 gave a value for 43, and was 0.13 eV off on average (7% of the gap). That missed our marks, but beat predicting no change between like cases. Against 24 measured levels of transition metals placed likewise, HSE06 was 0.18 eV off on average (13% of the gap). That passed our check. Against 9 measured levels in insulators, which are less surely assigned, HSE06 gave a value for 7, and was 0.54 eV off on average (8% of the insulator's calculated gap), mostly too low. That missed our marks, but beat predicting no change between like cases. Against 36 measured valence offsets at insulators, HSE06 was 0.73 eV off on average (36% of their size), mostly too low. That missed our marks, but beat predicting no change between like cases. HSE06's isotropic hyperfine couplings were a median of 22% from 9 measured ones. That missed our marks, but beat predicting no change between like cases."], "members": [{"member": "at a depth of -0.3 Å (O233, which was bonded to one Hf, one Si and one Zr)", "note": "At mid-gap HSE06 has the charge +2 when bare, and +3 with the passivant. In HSE06's charge +3 the passivant has left the vacancy's neighbours, and bonds only to O199. That charge's energies and levels are those of the open vacancy with the passivant beside it. With the passivant: In HSE06 these atoms have left their sites in the clean stack, by up to 2.0 Å: in charge −1, H262. The energies and levels of such a charge include that rearrangement. With the passivant: In HSE06's charge +3 the stack has rebonded well beyond the defect, and an atom over 5 Å away has moved by over 1 Å. Its energy and levels include that rearrangement."}, {"member": "at a depth of 0.6 Å (O145, which was bonded to one Hf and one Si)", "note": "At mid-gap HSE06 has the charge +2 when bare, and +3 with the passivant. In HSE06's charge +3 the passivant has left the vacancy's neighbours, and bonds only to O250. That charge's energies and levels are those of the open vacancy with the passivant beside it. In HSE06's charge 0 the passivant is beyond a covalent bond's length from every atom of the stack. Bare: In HSE06 these atoms have left their sites in the clean stack, by up to 2.1 Å: in charge +2, O135. The energies and levels of such a charge include that rearrangement. With the passivant: In HSE06 these atoms have left their sites in the clean stack, by up to 2.1 Å: in charge +3, O135. The energies and levels of such a charge include that rearrangement. With the passivant: In HSE06's charge +3 the stack has rebonded well beyond the defect, and an atom over 5 Å away has moved by over 1 Å. Its energy and levels include that rearrangement. ", "HSE06": -0.05}, {"member": "at a depth of 1.9 Å (O254, which was bonded to two Si)", "note": "At mid-gap HSE06 has the charge 0 when bare, and +1 with the passivant. In HSE06's charge +3 the passivant has left the vacancy's neighbours, and bonds only to O214. That charge's energies and levels are those of the open vacancy with the passivant beside it. In HSE06's charge +1 the passivant has left the vacancy's neighbours, and bonds only to O135. That charge's energies and levels are those of the open vacancy with the passivant beside it. Bare: In HSE06's charge +2 every held start rebonded, so that the defect left the site at which it was made, or spread into the glass. A level to a charge that stayed includes that rearrangement, which needn't be undone when the carrier returns. Bare: In r²SCAN charge +2 lies 0.37 eV lower, by its relaxation alone, once the defect has moved to a site nearby, which isn't counted here. Bare: In charge +2 the atoms ended in different forms in HSE06 and r²SCAN, so part of their difference is one of structure. With the passivant: In r²SCAN charge +3 lies 0.47 eV lower, by its relaxation alone, once the defect has moved to a site nearby, which isn't counted here.", "HSE06": -1.22, "HISS": -1.48, "r²SCAN": -0.95}, {"member": "at a depth of 5.7 Å (O149, which was bonded to two Si)", "note": "At mid-gap HSE06 has the charge +2 when bare, and +1 with the passivant. In HSE06's charge +3 the passivant has left the vacancy's neighbours, and bonds only to O224. That charge's energies and levels are those of the open vacancy with the passivant beside it. In HSE06's charge +2 the passivant has left the vacancy's neighbours, and bonds only to O237. That charge's energies and levels are those of the open vacancy with the passivant beside it. Bare: In HSE06 these atoms have left their sites in the clean stack, by up to 2.1 Å: in charge +2 and +1, O196. The energies and levels of such a charge include that rearrangement. Bare: In HSE06's charge +2 and +1 the stack has rebonded well beyond the defect, and an atom over 5 Å away has moved by over 1 Å. Its energy and levels include that rearrangement. With the passivant: In HSE06 these atoms have left their sites in the clean stack, by up to 1.9 Å: in charge +3, O196 and O237. The energies and levels of such a charge include that rearrangement. With the passivant: In HSE06's charge +3 the stack has rebonded well beyond the defect, and an atom over 5 Å away has moved by over 1 Å. Its energy and levels include that rearrangement.", "HSE06": -0.52, "HISS": -0.44, "r²SCAN": -0.75}]}, {"quantity": "the level +3/+1 with the passivant, in eV over the valence edge of orthorhombic Hf₀.₅Zr₀.₅O₂", "methods_and_checks": ["Plane-wave PAW DFT, with waves that fade out about a cutoff of 510 eV and end at 561, the one k-point (¼, ¼, ¼) and 0.01 eV of Gaussian smearing. The meta-GGA r²SCAN and the screened hybrid HSE06 each relaxed all the atoms, at a fixed lattice. The learned potential PET-MAD proposed the forms. Each defect is in its lowest held charge, and a group such as OH is whole unless a note says otherwise. A layer's band edges are calculated apart, in the same functional on a k-mesh, and lined up by the potential at its inner atoms. They are the bulk material's, and lack a thin layer's confinement, though a monolayer's are those of the lone sheet. A crystal's have r²SCAN's shift from spin–orbit coupling, which nothing else has, and a glass's lie in the tails of its bands. Against 10 measured activation energies of H₂'s reaction with dangling bonds and of the H's loss, with zero-point terms, HSE06 was 0.35 eV off on average (16% of their size). That missed our marks, but beat predicting no change between like cases. The others' mean misses were: HISS 0.36 eV (17%), r²SCAN 0.39 eV (18%). At the Si and Ge of a channel, its barriers counted from H₂ in the gas were on average 0.33 eV too low (21%), and its energies to free an H atom 0.48 eV too high (18%). Some of the measured barriers count from H₂ dissolved in the oxide, which could move that first error by 0.1 eV (6%) either way. Those are all in Si, SiGe, SiC or SiO₂, and no other material's, passivant's or step's energy was checked. r²SCAN's anharmonic X–H stretches were on average 2.6% from 12 measured ones, some of them on free surfaces. That failed our check, as it did no better between like cases than predicting no change. Against 10 measured levels of dangling bonds at Si and SiC under SiO₂, HSE06 was 0.58 eV off on average (28% of the gap). That failed our check, as it did no better between like cases than predicting no change. On Si its +1/0 levels were on average 0.31 eV too low (28%), and its 0/−1 levels 0.13 eV too high (12%). On SiC those of a C adatom over a second-layer C, which may not be the measured centre, were 2.01 eV too high (62%). Against 46 measured levels of main-group defects in bulk crystals, placed in the middle of such stacks' channels, HSE06 gave a value for 43, and was 0.13 eV off on average (7% of the gap). That missed our marks, but beat predicting no change between like cases. Against 24 measured levels of transition metals placed likewise, HSE06 was 0.18 eV off on average (13% of the gap). That passed our check. Against 9 measured levels in insulators, which are less surely assigned, HSE06 gave a value for 7, and was 0.54 eV off on average (8% of the insulator's calculated gap), mostly too low. That missed our marks, but beat predicting no change between like cases. Against 36 measured valence offsets at insulators, HSE06 was 0.73 eV off on average (36% of their size), mostly too low. That missed our marks, but beat predicting no change between like cases. HSE06's isotropic hyperfine couplings were a median of 22% from 9 measured ones. That missed our marks, but beat predicting no change between like cases."], "members": [{"member": "at a depth of -0.3 Å (O233, which was bonded to one Hf, one Si and one Zr)", "note": "In HSE06's charge +3 the passivant has left the vacancy's neighbours, and bonds only to O199. That charge's energies and levels are those of the open vacancy with the passivant beside it. With the passivant: In HSE06 these atoms have left their sites in the clean stack, by up to 2.0 Å: in charge −1, H262. The energies and levels of such a charge include that rearrangement. With the passivant: In HSE06's charge +3 the stack has rebonded well beyond the defect, and an atom over 5 Å away has moved by over 1 Å. Its energy and levels include that rearrangement.", "HSE06": 3.5, "HISS": 4.08, "TASK": 2.91, "r²SCAN": 2.66}, {"member": "at a depth of 0.6 Å (O145, which was bonded to one Hf and one Si)", "note": "In HSE06's charge +3 the passivant has left the vacancy's neighbours, and bonds only to O250. That charge's energies and levels are those of the open vacancy with the passivant beside it. In HSE06's charge 0 the passivant is beyond a covalent bond's length from every atom of the stack. Bare: In HSE06 these atoms have left their sites in the clean stack, by up to 2.1 Å: in charge +2, O135. The energies and levels of such a charge include that rearrangement. With the passivant: In HSE06 these atoms have left their sites in the clean stack, by up to 2.1 Å: in charge +3, O135. The energies and levels of such a charge include that rearrangement. With the passivant: In HSE06's charge +3 the stack has rebonded well beyond the defect, and an atom over 5 Å away has moved by over 1 Å. Its energy and levels include that rearrangement. ", "HSE06": 3.3, "HISS": 3.88, "TASK": 2.85, "r²SCAN": 2.41}, {"member": "at a depth of 1.9 Å (O254, which was bonded to two Si)", "note": "In HSE06's charge +3 the passivant has left the vacancy's neighbours, and bonds only to O214. That charge's energies and levels are those of the open vacancy with the passivant beside it. In HSE06's charge +1 the passivant has left the vacancy's neighbours, and bonds only to O135. That charge's energies and levels are those of the open vacancy with the passivant beside it. Bare: In HSE06's charge +2 every held start rebonded, so that the defect left the site at which it was made, or spread into the glass. A level to a charge that stayed includes that rearrangement, which needn't be undone when the carrier returns. Bare: In r²SCAN charge +2 lies 0.37 eV lower, by its relaxation alone, once the defect has moved to a site nearby, which isn't counted here. Bare: In charge +2 the atoms ended in different forms in HSE06 and r²SCAN, so part of their difference is one of structure. With the passivant: In r²SCAN charge +3 lies 0.47 eV lower, by its relaxation alone, once the defect has moved to a site nearby, which isn't counted here.", "HSE06": 1.72, "HISS": 2.25, "TASK": 1.23, "r²SCAN": 0.84}, {"member": "at a depth of 5.7 Å (O149, which was bonded to two Si)", "note": "In HSE06's charge +3 the passivant has left the vacancy's neighbours, and bonds only to O224. That charge's energies and levels are those of the open vacancy with the passivant beside it. In HSE06's charge +2 the passivant has left the vacancy's neighbours, and bonds only to O237. That charge's energies and levels are those of the open vacancy with the passivant beside it. Bare: In HSE06 these atoms have left their sites in the clean stack, by up to 2.1 Å: in charge +2 and +1, O196. The energies and levels of such a charge include that rearrangement. Bare: In HSE06's charge +2 and +1 the stack has rebonded well beyond the defect, and an atom over 5 Å away has moved by over 1 Å. Its energy and levels include that rearrangement. With the passivant: In HSE06 these atoms have left their sites in the clean stack, by up to 1.9 Å: in charge +3, O196 and O237. The energies and levels of such a charge include that rearrangement. With the passivant: In HSE06's charge +3 the stack has rebonded well beyond the defect, and an atom over 5 Å away has moved by over 1 Å. Its energy and levels include that rearrangement.", "HSE06": 2.0, "HISS": 2.61, "TASK": 1.31, "r²SCAN": 1.2}], "agreement": {"margin": 0.05, "HISS against HSE06": {"on_each_member's_sign": {"agree": 4, "disagree": 0}, "on_each_pair's_order": {"agree": 6, "disagree": 0}, "mean_difference": 0.575, "mean_absolute_difference_as_percent_of_the_mean_size": 21.9, "mean_absolute_difference_in_changes_between_members_as_percent_of_their_mean_size": 3.6}, "TASK against HSE06": {"on_each_member's_sign": {"agree": 4, "disagree": 0}, "on_each_pair's_order": {"agree": 6, "disagree": 0}, "mean_difference": -0.555, "mean_absolute_difference_as_percent_of_the_mean_size": 21.1, "mean_absolute_difference_in_changes_between_members_as_percent_of_their_mean_size": 12.3}, "r²SCAN against HSE06": {"on_each_member's_sign": {"agree": 4, "disagree": 0}, "on_each_pair's_order": {"agree": 6, "disagree": 0}, "mean_difference": -0.852, "mean_absolute_difference_as_percent_of_the_mean_size": 32.4, "mean_absolute_difference_in_changes_between_members_as_percent_of_their_mean_size": 4.7}}}, {"quantity": "the level +1/0 with the passivant, in eV over the valence edge of orthorhombic Hf₀.₅Zr₀.₅O₂", "methods_and_checks": ["Plane-wave PAW DFT, with waves that fade out about a cutoff of 510 eV and end at 561, the one k-point (¼, ¼, ¼) and 0.01 eV of Gaussian smearing. The meta-GGA r²SCAN and the screened hybrid HSE06 each relaxed all the atoms, at a fixed lattice. The learned potential PET-MAD proposed the forms. Each defect is in its lowest held charge, and a group such as OH is whole unless a note says otherwise. A layer's band edges are calculated apart, in the same functional on a k-mesh, and lined up by the potential at its inner atoms. They are the bulk material's, and lack a thin layer's confinement, though a monolayer's are those of the lone sheet. A crystal's have r²SCAN's shift from spin–orbit coupling, which nothing else has, and a glass's lie in the tails of its bands. Against 10 measured activation energies of H₂'s reaction with dangling bonds and of the H's loss, with zero-point terms, HSE06 was 0.35 eV off on average (16% of their size). That missed our marks, but beat predicting no change between like cases. The others' mean misses were: HISS 0.36 eV (17%), r²SCAN 0.39 eV (18%). At the Si and Ge of a channel, its barriers counted from H₂ in the gas were on average 0.33 eV too low (21%), and its energies to free an H atom 0.48 eV too high (18%). Some of the measured barriers count from H₂ dissolved in the oxide, which could move that first error by 0.1 eV (6%) either way. Those are all in Si, SiGe, SiC or SiO₂, and no other material's, passivant's or step's energy was checked. r²SCAN's anharmonic X–H stretches were on average 2.6% from 12 measured ones, some of them on free surfaces. That failed our check, as it did no better between like cases than predicting no change. Against 10 measured levels of dangling bonds at Si and SiC under SiO₂, HSE06 was 0.58 eV off on average (28% of the gap). That failed our check, as it did no better between like cases than predicting no change. On Si its +1/0 levels were on average 0.31 eV too low (28%), and its 0/−1 levels 0.13 eV too high (12%). On SiC those of a C adatom over a second-layer C, which may not be the measured centre, were 2.01 eV too high (62%). Against 46 measured levels of main-group defects in bulk crystals, placed in the middle of such stacks' channels, HSE06 gave a value for 43, and was 0.13 eV off on average (7% of the gap). That missed our marks, but beat predicting no change between like cases. Against 24 measured levels of transition metals placed likewise, HSE06 was 0.18 eV off on average (13% of the gap). That passed our check. Against 9 measured levels in insulators, which are less surely assigned, HSE06 gave a value for 7, and was 0.54 eV off on average (8% of the insulator's calculated gap), mostly too low. That missed our marks, but beat predicting no change between like cases. Against 36 measured valence offsets at insulators, HSE06 was 0.73 eV off on average (36% of their size), mostly too low. That missed our marks, but beat predicting no change between like cases. HSE06's isotropic hyperfine couplings were a median of 22% from 9 measured ones. That missed our marks, but beat predicting no change between like cases."], "members": [{"member": "at a depth of -0.3 Å (O233, which was bonded to one Hf, one Si and one Zr)", "note": "In HSE06 these two charges are never the lowest together. In HSE06's charge +3 the passivant has left the vacancy's neighbours, and bonds only to O199. That charge's energies and levels are those of the open vacancy with the passivant beside it. With the passivant: In HSE06 these atoms have left their sites in the clean stack, by up to 2.0 Å: in charge −1, H262. The energies and levels of such a charge include that rearrangement. With the passivant: In HSE06's charge +3 the stack has rebonded well beyond the defect, and an atom over 5 Å away has moved by over 1 Å. Its energy and levels include that rearrangement.", "HSE06": 4.98, "HISS": 5.59, "TASK": 4.59, "r²SCAN": 4.21}, {"member": "at a depth of 0.6 Å (O145, which was bonded to one Hf and one Si)", "note": "In HSE06 these two charges are never the lowest together. In HSE06's charge +3 the passivant has left the vacancy's neighbours, and bonds only to O250. That charge's energies and levels are those of the open vacancy with the passivant beside it. In HSE06's charge 0 the passivant is beyond a covalent bond's length from every atom of the stack. Bare: In HSE06 these atoms have left their sites in the clean stack, by up to 2.1 Å: in charge +2, O135. The energies and levels of such a charge include that rearrangement. With the passivant: In HSE06 these atoms have left their sites in the clean stack, by up to 2.1 Å: in charge +3, O135. The energies and levels of such a charge include that rearrangement. With the passivant: In HSE06's charge +3 the stack has rebonded well beyond the defect, and an atom over 5 Å away has moved by over 1 Å. Its energy and levels include that rearrangement. ", "HSE06": 7.0, "HISS": 7.82, "TASK": 6.96}, {"member": "at a depth of 1.9 Å (O254, which was bonded to two Si)", "note": "In HSE06 these two charges are never the lowest together. In HSE06's charge +3 the passivant has left the vacancy's neighbours, and bonds only to O214. That charge's energies and levels are those of the open vacancy with the passivant beside it. In HSE06's charge +1 the passivant has left the vacancy's neighbours, and bonds only to O135. That charge's energies and levels are those of the open vacancy with the passivant beside it. Bare: In HSE06's charge +2 every held start rebonded, so that the defect left the site at which it was made, or spread into the glass. A level to a charge that stayed includes that rearrangement, which needn't be undone when the carrier returns. Bare: In r²SCAN charge +2 lies 0.37 eV lower, by its relaxation alone, once the defect has moved to a site nearby, which isn't counted here. Bare: In charge +2 the atoms ended in different forms in HSE06 and r²SCAN, so part of their difference is one of structure. With the passivant: In r²SCAN charge +3 lies 0.47 eV lower, by its relaxation alone, once the defect has moved to a site nearby, which isn't counted here.", "HSE06": 5.76, "HISS": 6.45, "TASK": 5.15, "r²SCAN": 4.82}, {"member": "at a depth of 5.7 Å (O149, which was bonded to two Si)", "note": "In HSE06's charge +3 the passivant has left the vacancy's neighbours, and bonds only to O224. That charge's energies and levels are those of the open vacancy with the passivant beside it. In HSE06's charge +2 the passivant has left the vacancy's neighbours, and bonds only to O237. That charge's energies and levels are those of the open vacancy with the passivant beside it. Bare: In HSE06 these atoms have left their sites in the clean stack, by up to 2.1 Å: in charge +2 and +1, O196. The energies and levels of such a charge include that rearrangement. Bare: In HSE06's charge +2 and +1 the stack has rebonded well beyond the defect, and an atom over 5 Å away has moved by over 1 Å. Its energy and levels include that rearrangement. With the passivant: In HSE06 these atoms have left their sites in the clean stack, by up to 1.9 Å: in charge +3, O196 and O237. The energies and levels of such a charge include that rearrangement. With the passivant: In HSE06's charge +3 the stack has rebonded well beyond the defect, and an atom over 5 Å away has moved by over 1 Å. Its energy and levels include that rearrangement.", "HSE06": 4.2, "HISS": 4.82, "TASK": 3.94, "r²SCAN": 3.31}], "agreement": {"margin": 0.05, "HISS against HSE06": {"on_each_member's_sign": {"agree": 4, "disagree": 0}, "on_each_pair's_order": {"agree": 6, "disagree": 0}, "mean_difference": 0.685, "mean_absolute_difference_as_percent_of_the_mean_size": 12.5, "mean_absolute_difference_in_changes_between_members_as_percent_of_their_mean_size": 7.6}, "TASK against HSE06": {"on_each_member's_sign": {"agree": 4, "disagree": 0}, "on_each_pair's_order": {"agree": 6, "disagree": 0}, "mean_difference": -0.325, "mean_absolute_difference_as_percent_of_the_mean_size": 5.9, "mean_absolute_difference_in_changes_between_members_as_percent_of_their_mean_size": 20.0}, "r²SCAN against HSE06": {"on_each_member's_sign": {"agree": 3, "disagree": 0}, "on_each_pair's_order": {"agree": 3, "disagree": 0}, "mean_difference": -0.867, "mean_absolute_difference_as_percent_of_the_mean_size": 17.4, "mean_absolute_difference_in_changes_between_members_as_percent_of_their_mean_size": 10.9}}}, {"quantity": "the level +1/−1 with the passivant, in eV over the valence edge of orthorhombic Hf₀.₅Zr₀.₅O₂", "methods_and_checks": ["Plane-wave PAW DFT, with waves that fade out about a cutoff of 510 eV and end at 561, the one k-point (¼, ¼, ¼) and 0.01 eV of Gaussian smearing. The meta-GGA r²SCAN and the screened hybrid HSE06 each relaxed all the atoms, at a fixed lattice. The learned potential PET-MAD proposed the forms. Each defect is in its lowest held charge, and a group such as OH is whole unless a note says otherwise. A layer's band edges are calculated apart, in the same functional on a k-mesh, and lined up by the potential at its inner atoms. They are the bulk material's, and lack a thin layer's confinement, though a monolayer's are those of the lone sheet. A crystal's have r²SCAN's shift from spin–orbit coupling, which nothing else has, and a glass's lie in the tails of its bands. Against 10 measured activation energies of H₂'s reaction with dangling bonds and of the H's loss, with zero-point terms, HSE06 was 0.35 eV off on average (16% of their size). That missed our marks, but beat predicting no change between like cases. The others' mean misses were: HISS 0.36 eV (17%), r²SCAN 0.39 eV (18%). At the Si and Ge of a channel, its barriers counted from H₂ in the gas were on average 0.33 eV too low (21%), and its energies to free an H atom 0.48 eV too high (18%). Some of the measured barriers count from H₂ dissolved in the oxide, which could move that first error by 0.1 eV (6%) either way. Those are all in Si, SiGe, SiC or SiO₂, and no other material's, passivant's or step's energy was checked. r²SCAN's anharmonic X–H stretches were on average 2.6% from 12 measured ones, some of them on free surfaces. That failed our check, as it did no better between like cases than predicting no change. Against 10 measured levels of dangling bonds at Si and SiC under SiO₂, HSE06 was 0.58 eV off on average (28% of the gap). That failed our check, as it did no better between like cases than predicting no change. On Si its +1/0 levels were on average 0.31 eV too low (28%), and its 0/−1 levels 0.13 eV too high (12%). On SiC those of a C adatom over a second-layer C, which may not be the measured centre, were 2.01 eV too high (62%). Against 46 measured levels of main-group defects in bulk crystals, placed in the middle of such stacks' channels, HSE06 gave a value for 43, and was 0.13 eV off on average (7% of the gap). That missed our marks, but beat predicting no change between like cases. Against 24 measured levels of transition metals placed likewise, HSE06 was 0.18 eV off on average (13% of the gap). That passed our check. Against 9 measured levels in insulators, which are less surely assigned, HSE06 gave a value for 7, and was 0.54 eV off on average (8% of the insulator's calculated gap), mostly too low. That missed our marks, but beat predicting no change between like cases. Against 36 measured valence offsets at insulators, HSE06 was 0.73 eV off on average (36% of their size), mostly too low. That missed our marks, but beat predicting no change between like cases. HSE06's isotropic hyperfine couplings were a median of 22% from 9 measured ones. That missed our marks, but beat predicting no change between like cases."], "members": [{"member": "at a depth of -0.3 Å (O233, which was bonded to one Hf, one Si and one Zr)", "note": "In HSE06's charge +3 the passivant has left the vacancy's neighbours, and bonds only to O199. That charge's energies and levels are those of the open vacancy with the passivant beside it. With the passivant: In HSE06 these atoms have left their sites in the clean stack, by up to 2.0 Å: in charge −1, H262. The energies and levels of such a charge include that rearrangement. With the passivant: In HSE06's charge +3 the stack has rebonded well beyond the defect, and an atom over 5 Å away has moved by over 1 Å. Its energy and levels include that rearrangement.", "HSE06": 4.27, "HISS": 5.0, "TASK": 3.86, "r²SCAN": 3.45}, {"member": "at a depth of 0.6 Å (O145, which was bonded to one Hf and one Si)", "note": "In HSE06's charge +3 the passivant has left the vacancy's neighbours, and bonds only to O250. That charge's energies and levels are those of the open vacancy with the passivant beside it. In HSE06's charge 0 the passivant is beyond a covalent bond's length from every atom of the stack. Bare: In HSE06 these atoms have left their sites in the clean stack, by up to 2.1 Å: in charge +2, O135. The energies and levels of such a charge include that rearrangement. With the passivant: In HSE06 these atoms have left their sites in the clean stack, by up to 2.1 Å: in charge +3, O135. The energies and levels of such a charge include that rearrangement. With the passivant: In HSE06's charge +3 the stack has rebonded well beyond the defect, and an atom over 5 Å away has moved by over 1 Å. Its energy and levels include that rearrangement. ", "HSE06": 4.84, "HISS": 5.57, "TASK": 4.33, "r²SCAN": 4.02}, {"member": "at a depth of 1.9 Å (O254, which was bonded to two Si)", "note": "In HSE06's charge +3 the passivant has left the vacancy's neighbours, and bonds only to O214. That charge's energies and levels are those of the open vacancy with the passivant beside it. In HSE06's charge +1 the passivant has left the vacancy's neighbours, and bonds only to O135. That charge's energies and levels are those of the open vacancy with the passivant beside it. Bare: In HSE06's charge +2 every held start rebonded, so that the defect left the site at which it was made, or spread into the glass. A level to a charge that stayed includes that rearrangement, which needn't be undone when the carrier returns. Bare: In r²SCAN charge +2 lies 0.37 eV lower, by its relaxation alone, once the defect has moved to a site nearby, which isn't counted here. Bare: In charge +2 the atoms ended in different forms in HSE06 and r²SCAN, so part of their difference is one of structure. With the passivant: In r²SCAN charge +3 lies 0.47 eV lower, by its relaxation alone, once the defect has moved to a site nearby, which isn't counted here.", "HSE06": 4.14, "HISS": 4.81, "TASK": 3.55, "r²SCAN": 3.31}], "agreement": {"margin": 0.05, "HISS against HSE06": {"on_each_member's_sign": {"agree": 3, "disagree": 0}, "on_each_pair's_order": {"agree": 3, "disagree": 0}, "mean_difference": 0.71, "mean_absolute_difference_as_percent_of_the_mean_size": 16.1, "mean_absolute_difference_in_changes_between_members_as_percent_of_their_mean_size": 8.6}, "TASK against HSE06": {"on_each_member's_sign": {"agree": 3, "disagree": 0}, "on_each_pair's_order": {"agree": 3, "disagree": 0}, "mean_difference": -0.503, "mean_absolute_difference_as_percent_of_the_mean_size": 11.4, "mean_absolute_difference_in_changes_between_members_as_percent_of_their_mean_size": 25.7}, "r²SCAN against HSE06": {"on_each_member's_sign": {"agree": 3, "disagree": 0}, "on_each_pair's_order": {"agree": 3, "disagree": 0}, "mean_difference": -0.823, "mean_absolute_difference_as_percent_of_the_mean_size": 18.6, "mean_absolute_difference_in_changes_between_members_as_percent_of_their_mean_size": 1.4}}}, {"quantity": "the level 0/−1 with the passivant, in eV over the valence edge of orthorhombic Hf₀.₅Zr₀.₅O₂", "methods_and_checks": ["Plane-wave PAW DFT, with waves that fade out about a cutoff of 510 eV and end at 561, the one k-point (¼, ¼, ¼) and 0.01 eV of Gaussian smearing. The meta-GGA r²SCAN and the screened hybrid HSE06 each relaxed all the atoms, at a fixed lattice. The learned potential PET-MAD proposed the forms. Each defect is in its lowest held charge, and a group such as OH is whole unless a note says otherwise. A layer's band edges are calculated apart, in the same functional on a k-mesh, and lined up by the potential at its inner atoms. They are the bulk material's, and lack a thin layer's confinement, though a monolayer's are those of the lone sheet. A crystal's have r²SCAN's shift from spin–orbit coupling, which nothing else has, and a glass's lie in the tails of its bands. Against 10 measured activation energies of H₂'s reaction with dangling bonds and of the H's loss, with zero-point terms, HSE06 was 0.35 eV off on average (16% of their size). That missed our marks, but beat predicting no change between like cases. The others' mean misses were: HISS 0.36 eV (17%), r²SCAN 0.39 eV (18%). At the Si and Ge of a channel, its barriers counted from H₂ in the gas were on average 0.33 eV too low (21%), and its energies to free an H atom 0.48 eV too high (18%). Some of the measured barriers count from H₂ dissolved in the oxide, which could move that first error by 0.1 eV (6%) either way. Those are all in Si, SiGe, SiC or SiO₂, and no other material's, passivant's or step's energy was checked. r²SCAN's anharmonic X–H stretches were on average 2.6% from 12 measured ones, some of them on free surfaces. That failed our check, as it did no better between like cases than predicting no change. Against 10 measured levels of dangling bonds at Si and SiC under SiO₂, HSE06 was 0.58 eV off on average (28% of the gap). That failed our check, as it did no better between like cases than predicting no change. On Si its +1/0 levels were on average 0.31 eV too low (28%), and its 0/−1 levels 0.13 eV too high (12%). On SiC those of a C adatom over a second-layer C, which may not be the measured centre, were 2.01 eV too high (62%). Against 46 measured levels of main-group defects in bulk crystals, placed in the middle of such stacks' channels, HSE06 gave a value for 43, and was 0.13 eV off on average (7% of the gap). That missed our marks, but beat predicting no change between like cases. Against 24 measured levels of transition metals placed likewise, HSE06 was 0.18 eV off on average (13% of the gap). That passed our check. Against 9 measured levels in insulators, which are less surely assigned, HSE06 gave a value for 7, and was 0.54 eV off on average (8% of the insulator's calculated gap), mostly too low. That missed our marks, but beat predicting no change between like cases. Against 36 measured valence offsets at insulators, HSE06 was 0.73 eV off on average (36% of their size), mostly too low. That missed our marks, but beat predicting no change between like cases. HSE06's isotropic hyperfine couplings were a median of 22% from 9 measured ones. That missed our marks, but beat predicting no change between like cases."], "members": [{"member": "at a depth of -0.3 Å (O233, which was bonded to one Hf, one Si and one Zr)", "note": "In HSE06 these two charges are never the lowest together. In HSE06's charge +3 the passivant has left the vacancy's neighbours, and bonds only to O199. That charge's energies and levels are those of the open vacancy with the passivant beside it. With the passivant: In HSE06 these atoms have left their sites in the clean stack, by up to 2.0 Å: in charge −1, H262. The energies and levels of such a charge include that rearrangement. With the passivant: In HSE06's charge +3 the stack has rebonded well beyond the defect, and an atom over 5 Å away has moved by over 1 Å. Its energy and levels include that rearrangement.", "HSE06": 3.55, "HISS": 4.41, "TASK": 3.13, "r²SCAN": 2.69}, {"member": "at a depth of 0.6 Å (O145, which was bonded to one Hf and one Si)", "note": "In HSE06 these two charges are never the lowest together. In HSE06's charge +3 the passivant has left the vacancy's neighbours, and bonds only to O250. That charge's energies and levels are those of the open vacancy with the passivant beside it. In HSE06's charge 0 the passivant is beyond a covalent bond's length from every atom of the stack. Bare: In HSE06 these atoms have left their sites in the clean stack, by up to 2.1 Å: in charge +2, O135. The energies and levels of such a charge include that rearrangement. With the passivant: In HSE06 these atoms have left their sites in the clean stack, by up to 2.1 Å: in charge +3, O135. The energies and levels of such a charge include that rearrangement. With the passivant: In HSE06's charge +3 the stack has rebonded well beyond the defect, and an atom over 5 Å away has moved by over 1 Å. Its energy and levels include that rearrangement. ", "HSE06": 2.67, "HISS": 3.31, "TASK": 1.71}, {"member": "at a depth of 1.9 Å (O254, which was bonded to two Si)", "note": "In HSE06 these two charges are never the lowest together. In HSE06's charge +3 the passivant has left the vacancy's neighbours, and bonds only to O214. That charge's energies and levels are those of the open vacancy with the passivant beside it. In HSE06's charge +1 the passivant has left the vacancy's neighbours, and bonds only to O135. That charge's energies and levels are those of the open vacancy with the passivant beside it. Bare: In HSE06's charge +2 every held start rebonded, so that the defect left the site at which it was made, or spread into the glass. A level to a charge that stayed includes that rearrangement, which needn't be undone when the carrier returns. Bare: In r²SCAN charge +2 lies 0.37 eV lower, by its relaxation alone, once the defect has moved to a site nearby, which isn't counted here. Bare: In charge +2 the atoms ended in different forms in HSE06 and r²SCAN, so part of their difference is one of structure. With the passivant: In r²SCAN charge +3 lies 0.47 eV lower, by its relaxation alone, once the defect has moved to a site nearby, which isn't counted here.", "HSE06": 2.52, "HISS": 3.18, "TASK": 1.94, "r²SCAN": 1.81}, {"member": "at a depth of 5.7 Å (O149, which was bonded to two Si)", "note": "In HSE06's charge +3 the passivant has left the vacancy's neighbours, and bonds only to O224. That charge's energies and levels are those of the open vacancy with the passivant beside it. In HSE06's charge +2 the passivant has left the vacancy's neighbours, and bonds only to O237. That charge's energies and levels are those of the open vacancy with the passivant beside it. Bare: In HSE06 these atoms have left their sites in the clean stack, by up to 2.1 Å: in charge +2 and +1, O196. The energies and levels of such a charge include that rearrangement. Bare: In HSE06's charge +2 and +1 the stack has rebonded well beyond the defect, and an atom over 5 Å away has moved by over 1 Å. Its energy and levels include that rearrangement. With the passivant: In HSE06 these atoms have left their sites in the clean stack, by up to 1.9 Å: in charge +3, O196 and O237. The energies and levels of such a charge include that rearrangement. With the passivant: In HSE06's charge +3 the stack has rebonded well beyond the defect, and an atom over 5 Å away has moved by over 1 Å. Its energy and levels include that rearrangement.", "HSE06": 5.18, "HISS": 6.05, "TASK": 5.04, "r²SCAN": 4.47}], "agreement": {"margin": 0.05, "HISS against HSE06": {"on_each_member's_sign": {"agree": 4, "disagree": 0}, "on_each_pair's_order": {"agree": 6, "disagree": 0}, "mean_difference": 0.758, "mean_absolute_difference_as_percent_of_the_mean_size": 21.8, "mean_absolute_difference_in_changes_between_members_as_percent_of_their_mean_size": 10.0}, "TASK against HSE06": {"on_each_member's_sign": {"agree": 4, "disagree": 0}, "on_each_pair's_order": {"agree": 5, "disagree": 1}, "mean_difference": -0.525, "mean_absolute_difference_as_percent_of_the_mean_size": 15.1, "mean_absolute_difference_in_changes_between_members_as_percent_of_their_mean_size": 29.6}, "r²SCAN against HSE06": {"on_each_member's_sign": {"agree": 3, "disagree": 0}, "on_each_pair's_order": {"agree": 3, "disagree": 0}, "mean_difference": -0.76, "mean_absolute_difference_as_percent_of_the_mean_size": 20.3, "mean_absolute_difference_in_changes_between_members_as_percent_of_their_mean_size": 5.6}}}]}